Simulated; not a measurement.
{"formula": "SrReO4F", "space_group": "C2/m", "property": "relaxed structure and formation energy", "method": {"name": "r²SCAN", "program": "dft", "known_error": "On oxides and halides in our tests, it missed measured formation enthalpies by 0.07 eV per atom and volumes by 1% on average. Its competing phases and elements may have used any of our builds. Put on one zero, their energies agreed within 0.13 meV per atom in nine of ten, but about one magnetic run in fifty ended in another state."}, "notes": ["DFT took every step of the relaxation. No distortion of lower symmetry was looked for, except any that an order of spins or orbitals brings, so the crystal may be unstable against one.", "The values with spin–orbit coupling rest on a further run, with no atom moved. All the others leave it out.", "The hull is built from a list of measured and predicted phases of these elements, in the same method. Most of those were relaxed by a learned potential and then loosely by DFT, which in a few left the potential's cell as it was.", "In our tests the cohesive energies of 22 transition metals missed by 0.4 eV per atom on average, and a compound carries its elements' errors in proportion.", "A label such as O1 counts that element's sites, in the structure's order.", "The formation energy is relative to fcc Sr (ferromagnetic in r²SCAN, unlike the real metal; the moments lower that metal by about 8 meV per Sr atom), hcp Re, O₂ molecules and F₂ molecules.", "Our list of phases has no other structure of this formula, so none was compared.", "The gap in r²SCAN is typically 20 to 30% too narrow, by our tests."], "values": {"formation_energy_eV_per_atom": -2.55, "energy_above_hull_meV_per_atom": 81, "cohesive_energy_eV_per_atom": 5.63, "band_gap_eV": 4.04, "gap_is_direct": false, "least_direct_gap_eV": 4.09, "density_g_per_cm3": 4.31, "volume_Å3_per_atom": 19.65, "magnetic_order": "none", "formation_energy_with_spin_orbit_eV_per_atom": -2.54, "band_gap_with_spin_orbit_eV": 4.02, "least_direct_gap_with_spin_orbit_eV": 4.07, "dimensions_of_bonding": 3, "is_polar": false, "nearest_neighbours_Å": {"Re–O": 1.72, "Sr–F": 2.31}, "neighbours": {"Sr": "2 F at 2.31 and 2.32 Å (74° apart) and 6 O at 2.57 to 2.94 Å [distorted SrF₂O₆ triangular dodecahedron]", "Re": "4 O (2 at 1.72 and 2 at 1.73 Å) [ReO₄ tetrahedron]", "O1": "1 Re at 1.72 Å and 1 Sr at 2.62 Å", "O2": "1 Re at 1.72 Å and 1 Sr at 2.63 Å", "O3": "1 Re at 1.73 Å and 2 Sr at 2.57 and 2.94 Å", "F": "2 Sr at 2.31 and 2.32 Å (106° apart)"}, "shortest_distances_of_other_pairs_Å": {"Sr–Re": 3.61, "Sr–Sr": 3.69}, "lowest_mixture_of_other_formulas": [{"formula": "SrRe2O8", "space_group": "R-3", "share_of_atoms": 0.786, "formation_energy_eV_per_atom": -2.192, "structure_is_by_analogy": true}, {"formula": "SrF2", "space_group": "Fm-3m", "share_of_atoms": 0.214, "formation_energy_eV_per_atom": -4.24, "structure_is_from": "the Materials Project"}], "energy_above_that_mixture_meV_per_atom": 81}, "structure": {"cell": {"a": 9.921, "b": 7.909, "c": 7.313, "beta": 106.51}, "sites": [["Sr", "4i", 0.191, 0, 0.1184], ["Re", "4i", 0.3525, 0, 0.7336], ["O", "4i", 0.2757, 0, 0.4914], ["O", "4i", 0.4673, 0, 0.2209], ["O", "8j", 0.1973, 0.3234, 0.1612], ["F", "4i", 0.0258, 0, 0.8217]], "relaxed_in": "r²SCAN", "before_relaxation": {"source": "a calculated one from the Alexandria database", "space_group": "C2/m", "cell": {"a": 10.07, "b": 8.015, "c": 7.511, "beta": 107.01}, "sites": [["Sr", "4i", 0.1901, 0, 0.1228], ["Re", "4i", 0.3527, 0, 0.7311], ["O", "4i", 0.2743, 0, 0.4909], ["O", "4i", 0.4669, 0, 0.2242], ["O", "8j", 0.196, 0.3225, 0.1653], ["F", "4i", 0.0276, 0, 0.8281]]}}, "notes_on_the_results": {"notes": ["Through its 6 O and 2 F, Sr shares edges with 3 Sr and 1 Re, and corners with 4 Re. Through its 4 O, Re shares an edge with 1 Sr, and corners with 4 Sr.", "No moments survive from a start with parallel spins.", "The band gap is indirect, from the zone-boundary point k = (0.5, 0.5, 0) to the zone-boundary point k = (0, 0, 0.5). The least direct gap lies at the zone-boundary point k = (0, 0, 0.5). Here k is in the reciprocal axes of the conventional cell."]}, "run_times": {"relaxation_and_ground_state": ["The learned potential PET-MAD, first guess at the structure, which DFT may not use (14 atoms): 15 s on 4 vCPUs (AMD EPYC).", "r²SCAN single point, 5 runs (14 atoms): from 7 s (24 k-points) to 22 s (144 k-points) on 4 vCPUs (Intel Xeon), summing to 84 s.", "r²SCAN relaxation, 3 runs (14 atoms, 45 k-points): from 7 s (2 steps) to 15 s (11 steps) on 16 vCPUs (Intel Xeon), summing to 30 s.", "r²SCAN relaxation (14 atoms, 24 k-points, 6 steps): 11 s on 4 vCPUs (Intel Xeon).", "r²SCAN single point with band energies (14 atoms, 45 k-points, bands at 77 k-points): 4 s on 16 vCPUs (AMD EPYC).", "r²SCAN single point with band energies, 2 runs (14 atoms, 45 k-points): 16 s (bands at 30 k-points) and 20 s (bands at 38 k-points) on 4 vCPUs (Intel Xeon).", "r²SCAN+SOC single point with band energies (14 atoms, 24 k-points, bands at 12 k-points): 8 s on 16 vCPUs (Intel Xeon).", "Together these used 21 vCPU-minutes."]}}